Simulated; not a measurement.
{"formula": "K4CdAs2", "space_group": "R-3m", "property": "Seebeck coefficient against doping and temperature", "of": {"carriers": "electrons"}, "method": {"name": "Boltzmann equation at a constant relaxation time, on HSE06's bands with spin–orbit coupling, as our own script fitted them to its levels and r²SCAN's", "program": "The DFT code and BoltzTraP2 26.3.1", "known_error": "In our only tests with gaps over 1 eV in r²SCAN, on three oxides and TiCoSb, whose gaps reach 2.2 eV, it fell short of all 14 measured coefficients, typically by a third. Our checks add no k-points between the lines that a note describes, so a value can occasionally be off by several times what they show, above all where many bands cross near an edge, as in a supercell."}, "notes": ["Each mass is that of one parabolic band with as many electrons and the same conductivity or Seebeck coefficient.", "The values without an axis are for grains of all orientations side by side.", "While one sign of carrier conducts, the coefficient depends on how the relaxation time changes with energy, and not on its length. The second set of values has scattering in proportion to the density of states, which in doped crystals missed measurements by more, nearly always falling short, and sometimes had the wrong sign.", "The highest power factor is sought among the dopings of 10¹⁷ to 10²¹ per cm³ that give the coefficient the carriers' own sign, and leave the Fermi level within 0.5 eV of the gap.", "Doping only moves the Fermi level in the static crystal's bands, which is crude at 10²¹ per cm³. Phonon drag and polarons are left out, and whether the crystal can be so doped or so heated isn't calculated."], "caution": "Some of these results are doubtful; see the notes after them.", "structure": {"cell": {"a": 5.74, "c": 27.667}, "sites": [["K", "6c", 0, 0, 0.208], ["K", "6c", 0, 0, 0.391], ["Cd", "3a", 0, 0, 0], ["As", "6c", 0, 0, 0.0895]], "relaxed_in": "r²SCAN+rVV10", "starting_structure": "a measured one from the Crystallography Open Database"}, "values": {"net_doping_per_cm3": [1e+18, 1e+19, 1e+20, 1e+21], "seebeck_coefficient_microvolt_per_K": {"300 K": [-318, -140, -38, null], "600 K": [-409, -219, -74, null], "900 K": [-464, -270, -108, null]}, "seebeck_coefficient_with_scattering_by_density_of_states_microvolt_per_K": {"300 K": [-272, -102, -19, null], "600 K": [-359, -171, -40, null], "900 K": [-410, -218, -61, null]}, "seebeck_coefficient_by_axis_microvolt_per_K": {"a": {"300 K": [-318, -139, -37, null], "600 K": [-408, -218, -73, null], "900 K": [-462, -269, -107, null]}, "c": {"300 K": [-319, -141, -39, null], "600 K": [-411, -220, -76, null], "900 K": [-466, -272, -110, null]}}, "conductivity_over_relaxation_time_1e18_per_ohm_m_s": {"300 K": [0.11, 1.1, 9.2, null], "600 K": [0.1, 1.0, 9.0, null], "900 K": [0.098, 0.97, 8.7, null]}, "conductivity_over_relaxation_time_by_axis_1e18_per_ohm_m_s": {"a": {"300 K": [0.099, 0.96, 8.3, null], "600 K": [0.094, 0.92, 8.1, null], "900 K": [0.089, 0.88, 7.8, null]}, "c": {"300 K": [0.13, 1.2, 11, null], "600 K": [0.12, 1.2, 11, null], "900 K": [0.12, 1.1, 11, null]}}, "undoped_seebeck_coefficient_microvolt_per_K": {"900 K": -637}, "undoped_seebeck_coefficient_with_scattering_by_density_of_states_microvolt_per_K": {"900 K": -658}, "undoped_seebeck_coefficient_by_axis_microvolt_per_K": {"a": {"900 K": -600}, "c": {"900 K": -698}}, "undoped_conductivity_over_relaxation_time_1e18_per_ohm_m_s": {"900 K": 0.0057}, "undoped_conductivity_over_relaxation_time_by_axis_1e18_per_ohm_m_s": {"a": {"900 K": 0.0052}, "c": {"900 K": 0.0065}}, "undoped_carriers_of_each_sign_per_cm3": {"900 K": 5.5e+16}, "fermi_level_above_the_conduction_band_bottom_eV": {"300 K": [-0.03, 0.06, 0.28, null], "600 K": [-0.11, 0.02, 0.27, null], "900 K": [-0.22, -0.03, 0.25, null]}, "conductivity_mass_in_electron_masses": {"300 K": [0.26, 0.27, 0.31, null], "600 K": [0.27, 0.28, 0.31, null], "900 K": [0.29, 0.29, 0.32, null]}, "seebeck_mass_in_electron_masses": {"300 K": [0.25, 0.26, 0.27, null], "600 K": [0.26, 0.26, 0.27, null], "900 K": [0.27, 0.27, 0.28, null]}, "highest_power_factor_over_relaxation_time_1e10_W_per_m_K2_s": {"300 K": 2.1, "600 K": 5.7, "900 K": 10}, "doping_at_that_power_factor_per_cm3": {"300 K": 1e+19, "600 K": 3e+19, "900 K": 7e+19}, "seebeck_coefficient_at_that_power_factor_microvolt_per_K": {"300 K": -132, "600 K": -133, "900 K": -132}, "gap_of_these_bands_eV": 1.28}, "ground_state": {"method": "r²SCAN+rVV10", "program": "dft", "energy_above_hull_meV_per_atom": 0, "magnetic_order": "none"}, "notes_on_the_results": {"notes": ["The bands are r²SCAN's, corrected by a fit to HSE06's own levels at 47 k-points. Near the edges the fit misses a point that is left out of it by about 1 meV, on average.", "The bands have a gap of 1.28 eV, against a gap of 1.02 eV in r²SCAN with spin–orbit coupling.", "Within 0.3 eV of their bottom, the conduction bands have minima at Γ (one valley).", "The sums count the calculated bands' states within 1.2 eV of the band edges, with BoltzTraP2's limit on the Fermi function's argument (fd._FD_XMAX) set to 60. For the second set, our script finds the mean squared velocity at each energy in bins of 0.005 meV, on up to eight randomly shifted k-meshes.", "BoltzTraP2 interpolated the bands from 271 k-points that symmetry leaves distinct, and misses further points near the edges by about 1 meV. The crystal's lattice planes lie up to 9.2 Å apart, so each k-point near a band edge was put on a line of 16 across the zone, at right angles to those planes. As a check, the sums were repeated with lines of half as many, and with a Fourier series that is smoother from one line to the next, each time with other random shifts. That changes the given tables of Seebeck coefficients and conductivities by 2% or less, with a coefficient's size taken as at least 86 μV/K and at most 500.", "The undoped values hang on the gap, and the coefficient above all on the assumption that electrons and holes have the same relaxation time. At 900 K they hold only for a perfect crystal, since a real one's defects can outnumber so few carriers. At 300 and 600 K so few carriers cross the gap that they aren't given.", "A null Seebeck coefficient at one doping is where the Fermi level would lie over 0.5 eV beyond the gap, which wasn't calculated.", "The remaining notes are on the crystal's structure and ground state.", "At its size, the gap in r²SCAN+rVV10 is typically 20 to 40% too narrow, by our tests, and can be under half the real one."]}, "run_times": {"this_property": ["r²SCAN single point, 2 runs (7 atoms): 4 s (32 k-points) and 9 s (196 k-points) on 4 vCPUs (AMD EPYC).", "r²SCAN single point with band energies, 2 runs (7 atoms, 32 k-points): 7 s (bands at 19 k-points) and 9 s (bands at 40 k-points) on 4 vCPUs (AMD EPYC).", "r²SCAN+SOC single point with band energies, 3 runs (7 atoms, 32 k-points): from 10 s (bands at 22 k-points) to 17 s (bands at 85 k-points) on 16 vCPUs (AMD EPYC), summing to 38 s.", "r²SCAN+SOC single point with band energies, 2 runs (7 atoms, 32 k-points, bands at 4 k-points): 16 to 17 s each on 4 vCPUs (AMD EPYC).", "Gaussian-process model of a hybrid's correction to the bands, 3 runs: 1 s each on 4 vCPUs (Intel Xeon), summing to 3 s.", "HSE06+SOC single point with band energies, 2 runs (7 atoms, 16 k-points, light settings): 1.9 min (bands at 19 k-points) and 2.1 min (bands at 24 k-points) on 16 vCPUs (AMD EPYC).", "r²SCAN+SOC single point with band energies, 2 runs (7 atoms, 32 k-points, bands at 89 k-points): 41 to 42 s each on 16 vCPUs (Intel Xeon).", "BoltzTraP2, band interpolation and Boltzmann transport, 3 runs (7 atoms, 7 bands): from 12 s to 13 s (both of those: 271 irreducible k-points) on 4 vCPUs (AMD EPYC), summing to 37 s.", "BoltzTraP2, band interpolation and search for valleys (7 atoms, 7 bands, 99 irreducible k-points): 4 s on 4 vCPUs (AMD EPYC).", "Together these used 1.7 vCPU-hours."]}}